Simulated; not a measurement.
{"formula": "Sc11Ni4Cu9", "space_group": "Cmmm", "property": "electric field gradients and quadrupole couplings", "method": {"name": "r²SCAN", "program": "our DFT code", "known_error": "In our tests on 74 crystals, 83 quadrupole couplings of various elements lay typically 10% from the measured ones, and within 25% four times in five, though small ones can be far off."}, "notes": ["The gradients are for atoms at rest. Vzz is the tensor's principal value of largest size. A coupling is the size of eQVzz/h, for the isotope's tabulated quadrupole moment Q (Stone, IAEA, INDC(NDS)-0833, 2021). A site's number counts its element's sites in the structure's order.", "The gradient at Ni is less sure than the known error says. In our repeats of gradients over 0.3 × 10²¹ V/m² that passed our other checks, our DFT code's and VASP's sizes differed by over a quarter at 17 of 48 sites of Ni and 12 of 44 of Ir, against 4% of all others."], "caution": "Some of these results are doubtful; see the notes after them.", "structure": {"cell": {"a": 12.737, "b": 18.939, "c": 3.234}, "sites": [["Sc", "2a", 0, 0, 0], ["Sc", "4g", 0.2752, 0, 0], ["Sc", "4i", 0, 0.1711, 0], ["Sc", "4i", 0, 0.3658, 0], ["Sc", "8p", 0.2435, 0.1698, 0], ["Ni", "8q", 0.1487, 0.4071, 0.5], ["Cu", "2c", 0.5, 0, 0.5], ["Cu", "8q", 0.1067, 0.266, 0.5], ["Cu", "8q", 0.1325, 0.0771, 0.5]], "relaxed_in": "r²SCAN", "starting_structure": "a calculated one from the Alexandria database"}, "values": {"sites": {"Sc1": {"Vzz_1e21_V_per_m2": 1.06, "asymmetry": 0.17, "isotope": "45Sc", "quadrupole_coupling_size_MHz": 5.64, "highest_NQR_line_MHz": 1.21}, "Sc2": {"Vzz_1e21_V_per_m2": 1.45, "asymmetry": 0.32, "isotope": "45Sc", "quadrupole_coupling_size_MHz": 7.73, "highest_NQR_line_MHz": 1.64}, "Sc3": {"Vzz_1e21_V_per_m2": 1.26, "asymmetry": 0.76, "isotope": "45Sc", "quadrupole_coupling_size_MHz": 6.7, "highest_NQR_line_MHz": 1.35}, "Sc4": {"Vzz_1e21_V_per_m2": 1.88, "asymmetry": 0.12, "isotope": "45Sc", "quadrupole_coupling_size_MHz": 10.0, "highest_NQR_line_MHz": 2.14}, "Sc5": {"Vzz_1e21_V_per_m2": 1.34, "asymmetry": 0.3, "isotope": "45Sc", "quadrupole_coupling_size_MHz": 7.15, "highest_NQR_line_MHz": 1.52}, "Ni": {"Vzz_1e21_V_per_m2": 4.47, "asymmetry": 0.32, "isotope": "61Ni", "quadrupole_coupling_size_MHz": 17.5, "highest_NQR_line_MHz": 8.91}, "Cu1": {"Vzz_1e21_V_per_m2": 3.42, "asymmetry": 0.49, "Vzz_axis": "along c", "isotope": "63Cu", "quadrupole_coupling_size_MHz": 18.2, "highest_NQR_line_MHz": 9.46}, "Cu2": {"Vzz_1e21_V_per_m2": 2.23, "asymmetry": 0.61, "Vzz_axis": "along c", "isotope": "63Cu", "quadrupole_coupling_size_MHz": 11.9, "highest_NQR_line_MHz": 6.28}, "Cu3": {"Vzz_1e21_V_per_m2": -1.49, "asymmetry": 0.4, "Vzz_axis": "at 74° to its shortest bond (to Sc)", "isotope": "63Cu", "quadrupole_coupling_size_MHz": 7.94, "highest_NQR_line_MHz": 4.07}}}, "ground_state": {"method": "r²SCAN", "program": "our DFT code", "energy_above_hull_meV_per_atom": 37, "magnetic_order": "none"}, "notes_on_the_results": {"notes": ["At Cu3, a coarser mesh of k-points changes the gradient by 8%.", "By Löwdin's projections, Cu1's d orbitals hold 9.76 electrons, and dxy + dx²−y² − (dxz + dyz)/2 − dz² is −0.05, with z along the axis of Vzz; Cu2's d orbitals hold 9.70 electrons, and dxy + dx²−y² − (dxz + dyz)/2 − dz² is 0.00, with z along the axis of Vzz; Cu3's d orbitals hold 9.69 electrons, and dxy + dx²−y² − (dxz + dyz)/2 − dz² is 0.00, with z along the axis of Vzz. These counts move charge from anions to cations, so they compare only between sites with like neighbours, and to about 0.03 electron. A positive imbalance makes Vzz more positive, but uneven p orbitals, which aren't counted, often outweigh it.", "At Sc1, Sc2, Sc3, Sc4, Sc5 and Ni, a coarser mesh of k-points may change the gradient by up to a quarter, or by 0.04 × 10²¹ V/m² where it is small."]}, "run_times": {"this_property": ["Our DFT code, r²SCAN single point with electric field gradients, 2 runs (24 atoms): 53 s (240 k-points) and 59 s (528 k-points) on 16 vCPUs.", "Our DFT code, r²SCAN single point (24 atoms, 240 k-points): 30 s on 16 vCPUs (AMD EPYC).", "Together these used 38 vCPU-minutes."]}}